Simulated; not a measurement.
{"formula": "C10H16FeN6O2", "space_group": "Cc", "property": "relaxed structure and formation energy", "method": {"name": "r²SCAN+rVV10", "program": "dft", "known_error": "On molecular and organic crystals with hydrogen in our tests, none with a Hubbard U, it put 14 formation energies 0.1 eV per atom below their measured enthalpies, and made volumes 5% too small, on average. Its competing phases and elements may have used any of our builds. Put on one zero, their energies agreed within 0.13 meV per atom in nine of ten, but about one magnetic run in fifty ended in another state."}, "notes": ["DFT took every step of the relaxation. No distortion of lower symmetry was looked for, except any that an order of spins or orbitals brings, so the crystal may be unstable against one.", "The hull is built from a list of measured and predicted phases of these elements, in the same method. Most of those were relaxed by a learned potential and then loosely by DFT, which in a few left the potential's cell as it was.", "In our tests the cohesive energies of 22 transition metals missed by 0.4 eV per atom on average, and a compound carries its elements' errors in proportion.", "The formation energy leaves out zero-point energy, which matters with so much hydrogen.", "The cohesive energy is relative to free atoms, and not to free molecules.", "An organic compound can lie far above the hull and still keep, since its bonds change only over high barriers.", "The groups are judged by their atoms' distances, and leave out bonds to metals.", "A label such as C1 counts that element's sites, in the structure's order.", "The formation energy is relative to ferromagnetic bcc Fe, graphite, O₂ molecules, N₂ molecules and H₂ molecules.", "Our list of phases has no other structure of this formula, so none was compared.", "In a crystal of molecules, the gap in r²SCAN+rVV10 was typically 35 to 45% narrower than by G₀W₀ in our tests."], "structure": {"cell": {"a": 12.951, "b": 8.834, "c": 11.517, "beta": 100.59}, "sites": [["Fe", "4a", -0.0011, 0.2288, -0.0017], ["C", "4a", -0.0011, 0.0649, 0.6873], ["C", "4a", 0.0676, 0.1927, 0.1582], ["C", "4a", 0.1363, 0.0732, 0.33], ["C", "4a", 0.1799, 0.423, 0.1868], ["C", "4a", 0.1873, 0.2071, 0.3289], ["C", "4a", 0.2948, 0.0444, 0.0989], ["C", "4a", 0.3055, 0.2265, 0.6603], ["C", "4a", 0.3445, 0.1339, 0.0313], ["C", "4a", 0.4175, 0.1004, 0.5341], ["C", "4a", 0.4874, 0.0985, 0.9153], ["O", "4a", 0.1535, 0.3248, 0.8721], ["O", "4a", 0.377, 0.4748, 0.9118], ["N", "4a", 0.0635, 0.0664, 0.2258], ["N", "4a", 0.0879, 0.2908, 0.928], ["N", "4a", 0.1439, 0.279, 0.2247], ["N", "4a", 0.3403, 0.0971, 0.6004], ["N", "4a", 0.4189, 0.0443, 0.9927], ["N", "4a", 0.4244, 0.4155, 0.4539], ["H", "4a", -0.028, 0.2814, 0.3989], ["H", "4a", 0.0694, 0.417, 0.4561], ["H", "4a", 0.0268, 0.1207, 0.6142], ["H", "4a", 0.1137, 0.5006, 0.1651], ["H", "4a", 0.1437, -0.016, 0.3948], ["H", "4a", 0.237, 0.4703, 0.2587], ["H", "4a", 0.2552, 0.2999, 0.5974], ["H", "4a", 0.2316, 0.0672, 0.145], ["H", "4a", 0.2518, 0.2557, 0.3901], ["H", "4a", 0.2155, 0.4072, 0.1087], ["H", "4a", 0.2614, 0.1871, 0.7264], ["H", "4a", 0.3331, 0.2506, 0.0047], ["H", "4a", 0.3731, 0.2914, 0.7034], ["H", "4a", 0.4728, 0.0361, 0.832], ["H", "4a", 0.4178, 0.4698, 0.1568], ["H", "4a", 0.5025, 0.3578, 0.2612]], "relaxed_in": "r²SCAN+rVV10", "before_relaxation": {"source": "a measured one from the Crystallography Open Database", "space_group": "Cc", "cell": {"a": 13.173, "b": 8.929, "c": 11.84, "beta": 100.48}, "sites": [["Fe", "4a", 0, 0.2287, 0], ["C", "4a", 0.003, 0.065, 0.6899], ["C", "4a", 0.07, 0.1913, 0.1593], ["C", "4a", 0.1394, 0.0761, 0.3266], ["C", "4a", 0.1785, 0.4242, 0.1892], ["C", "4a", 0.1858, 0.2075, 0.3256], ["C", "4a", 0.295, 0.0457, 0.095], ["C", "4a", 0.3056, 0.2249, 0.6565], ["C", "4a", 0.3441, 0.1333, 0.0327], ["C", "4a", 0.4172, 0.0988, 0.5349], ["C", "4a", 0.4859, 0.0999, 0.9201], ["O", "4a", 0.154, 0.3189, 0.8718], ["O", "4a", 0.3738, 0.4794, 0.9142], ["N", "4a", 0.0664, 0.0663, 0.225], ["N", "4a", 0.0898, 0.2882, 0.9286], ["N", "4a", 0.1438, 0.2786, 0.2241], ["N", "4a", 0.341, 0.0952, 0.5979], ["N", "4a", 0.4187, 0.0463, 0.9944], ["N", "4a", 0.4234, 0.4145, 0.4544], ["H", "4a", 0.0267, 0.3158, 0.4568], ["H", "4a", 0.0322, 0.4809, 0.4057], ["H", "4a", 0.0475, 0.1508, 0.6823], ["H", "4a", 0.1373, 0.4526, 0.1149], ["H", "4a", 0.153, 0.0024, 0.3853], ["H", "4a", 0.1701, 0.4997, 0.2469], ["H", "4a", 0.2336, 0.2468, 0.6229], ["H", "4a", 0.239, 0.0734, 0.131], ["H", "4a", 0.2385, 0.2459, 0.384], ["H", "4a", 0.2514, 0.4178, 0.1825], ["H", "4a", 0.3111, 0.2025, 0.7384], ["H", "4a", 0.3308, 0.2365, 0.0169], ["H", "4a", 0.3486, 0.312, 0.6472], ["H", "4a", 0.4444, 0.1329, 0.847], ["H", "4a", 0.4579, 0.4547, 0.116], ["H", "4a", 0.4607, 0.4128, 0.248]]}}, "values": {"formation_energy_eV_per_atom": -0.079, "energy_above_hull_meV_per_atom": 307, "cohesive_energy_eV_per_atom": 4.47, "band_gap_eV": 2.36, "gap_is_direct": true, "least_direct_gap_eV": 2.36, "density_g_per_cm3": 1.58, "volume_Å3_per_atom": 9.25, "magnetic_order": "none", "covalent_groups_of_non_metals_per_formula_unit": {"C5H8N2": 2, "NO": 2}, "dimensions_of_bonding": 0, "is_polar": true, "nearest_neighbours_Å": {"C–H": 1.07, "O–N": 1.19, "C–N": 1.36, "Fe–N": 1.62}, "neighbours": {"Fe": "2 N at 1.62 Å (123° apart) and 2 C at 1.92 and 1.93 Å [FeN₂C₂ tetrahedron, angles 96 to 123°]", "C1, C4, C7 and C10": "3 H at 1.09 Å and 1 N at 1.45 Å", "C2 and C9": "2 N at 1.36 to 1.37 Å (104° apart) and 1 Fe at 1.92 to 1.93 Å", "C3, C5, C6 and C8": "1 H at 1.07 to 1.08 Å, 1 C at 1.35 to 1.36 Å and 1 N at 1.38 Å (C–C–N 106 to 107°)", "O1 and O2": "1 N at 1.19 to 1.20 Å", "N1, N3, N4 and N5": "3 C at 1.36 to 1.45 Å", "N2 and N6": "1 O at 1.19 to 1.20 Å and 1 Fe at 1.62 Å (O–N–Fe 172 to 175°)", "H1, H2, H3, H4, H5, H6, H7, H8, H9, H10, H11, H12, H13, H14, H15 and H16": "1 C at 1.07 to 1.09 Å"}, "lowest_mixture_of_other_formulas": [{"formula": "NH3", "space_group": "P2_13", "share_of_atoms": 0.495, "formation_energy_eV_per_atom": -0.365, "structure_is_from": "the Materials Project"}, {"formula": "C", "share_of_atoms": 0.262}, {"formula": "NH4CH2O2N", "space_group": "Ibam", "share_of_atoms": 0.105, "formation_energy_eV_per_atom": -0.731, "structure_is_from": "the Materials Project"}, {"formula": "C3H6N6", "space_group": "P2_1/c", "share_of_atoms": 0.071, "formation_energy_eV_per_atom": -0.23}, {"formula": "Fe3O4", "space_group": "Fd-3m", "share_of_atoms": 0.067, "formation_energy_eV_per_atom": -1.677, "structure_is_from": "the Materials Project"}], "energy_above_that_mixture_meV_per_atom": 307}, "measured": ["The calculation began from the structure of COD 4326137 (Inorganic Chemistry, 2011, doi:10.1021/ic201138f)."], "notes_on_the_results": {"notes": ["Its volume ends 5% smaller than in the measured structure from which it began. The calculation leaves out thermal and zero-point expansion.", "The strongest bonds, judged by their lengths, form separate FeC₁₀O₂N₆H₁₆ groups, and the shortest contact between those is O–H at 2.34 Å. Between atoms other than H it is O–O at 3.14 Å.", "No moments survive from a start with parallel spins.", "The band gap is direct, at the zone-boundary point k = (1, 0, 0). Here k is in the reciprocal axes of the conventional cell."]}, "run_times": {"relaxation_and_ground_state": ["The learned potential PET-OMat, first guess at the structure, which DFT may not use (70 atoms): 46 s on 4 vCPUs (Intel Xeon).", "r²SCAN+rVV10 single point, 2 runs (70 atoms, spin-polarised): 36 s (18 k-points) and 40 s (15 k-points) on 16 vCPUs (Intel Xeon).", "r²SCAN+rVV10 relaxation, 6 runs (70 atoms): from 14 s (18 k-points, 2 steps) to 92 s (15 k-points, 20 steps) on 16 vCPUs (Intel Xeon), summing to 4.7 min.", "r²SCAN+rVV10 single point with band energies, 2 runs (70 atoms, 18 k-points): 21 s (bands at 11 k-points) and 52 s (bands at 51 k-points) on 16 vCPUs (Intel Xeon).", "Together these used 2.0 vCPU-hours."]}}